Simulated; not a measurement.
{"series": "Ions by the loss of Cl from RuCl2X, in the gas", "what_changes": "the ligand X", "about": "These values are gathered from the members' own records, and the series may have further members that aren't given here. A pair of members is compared in the methods that have both. The methods disagree on it if two put it in opposite orders, each by more than any stated margin, and it's otherwise too close to tell if one is within that margin. Signs are counted likewise. A percentage is null where the mean size is within the margin. Agreement between methods doesn't show that they're right.", "quantities": [{"quantity": "the threshold at 0 K of dissociative attachment, with the electron on what is lost, in eV", "methods_and_checks": ["A threshold is the least energy that an electron has to bring for the parts at rest, with no barrier or resonance calculated, and a negative one means that the step gives out energy. Single points in PySCF, in a triple-zeta basis with diffuse functions (quadruple zeta for CCSD(T)), on ωB97X-D3(BJ) structures, with a shared spin–orbit shift and, unless the value is vertical, zero-point energy. A member may never have been made. Each ion has the lowest form that any start reached. Other isomers weren't searched for, and may lie lower. Thresholds of attachment aren't checked against measurements."], "members": [{"member": "e⁻ + RuHCl2 → RuHCl + Cl⁻ (X = H)", "note": "The methods disagree on the spin of RuHCl: the triplet is lower in ωB97M-V, by up to 0.05 eV. The relaxed RuHCl is taken as the quintet in every method.", "ωB97M-V": 0.22, "PBE0-D3(BJ)": 0.36, "r²SCAN-D4": 0.53, "B2GP-PLYP-D3(BJ)": 0.33, "CCSD(T)": 0.29}, {"member": "e⁻ + RuMeCl2 → RuMeCl + Cl⁻ (X = Me)", "note": "The triplet of RuMeCl lies too close to its quintet to be sure of its spin.", "ωB97M-V": 0.01, "PBE0-D3(BJ)": 0.15, "r²SCAN-D4": 0.32, "B2GP-PLYP-D3(BJ)": 0.13, "CCSD(T)": 0.1}, {"member": "e⁻ + RuFCl2 → RuFCl + Cl⁻ (X = F)", "note": "In B2GP-PLYP-D3(BJ), RuFCl2 slid away from the electronic state that it started in.", "ωB97M-V": -1.24, "PBE0-D3(BJ)": -1.06, "r²SCAN-D4": -0.77, "B2GP-PLYP-D3(BJ)": -1.19, "CCSD(T)": -1.2}, {"member": "e⁻ + RuCl3 → RuCl2 + Cl⁻ (X = Cl)", "ωB97M-V": -1.29, "PBE0-D3(BJ)": -1.08, "r²SCAN-D4": -0.78, "B2GP-PLYP-D3(BJ)": -1.09, "CCSD(T)": -1.19}, {"member": "e⁻ + RuCl2Br → RuClBr + Cl⁻ (X = Br)", "ωB97M-V": -1.21, "PBE0-D3(BJ)": -0.99, "r²SCAN-D4": -0.7, "B2GP-PLYP-D3(BJ)": -0.98, "CCSD(T)": -1.08}, {"member": "e⁻ + RuCl2(NH2) → RuCl(NH2) + Cl⁻ (X = NH2, amido)", "ωB97M-V": -0.51, "PBE0-D3(BJ)": -0.4, "r²SCAN-D4": -0.25, "B2GP-PLYP-D3(BJ)": -0.33, "CCSD(T)": -0.46}, {"member": "e⁻ + RuCl2(OH) → RuCl(OH) + Cl⁻ (X = OH, hydroxo)", "note": "The doublet of RuCl2(OH) lies too close to its quartet to be sure of its spin.", "ωB97M-V": -1.0, "PBE0-D3(BJ)": -0.82, "r²SCAN-D4": -0.55, "B2GP-PLYP-D3(BJ)": -0.9, "CCSD(T)": -0.95}], "agreement": {"margin": 0.05, "all methods": {"on_each_member's_sign": {"agree": 6, "disagree": 0, "too_close_to_tell": 1}, "on_each_pair's_order": {"agree": 19, "disagree": 0, "too_close_to_tell": 2}}, "PBE0-D3(BJ) against ωB97M-V": {"on_each_member's_sign": {"agree": 6, "disagree": 0, "too_close_to_tell": 1}, "on_each_pair's_order": {"agree": 19, "disagree": 0, "too_close_to_tell": 2}, "mean_difference": 0.169, "mean_absolute_difference_as_percent_of_the_mean_size": 21.5, "mean_absolute_difference_in_changes_between_members_as_percent_of_their_mean_size": 6.6}, "r²SCAN-D4 against ωB97M-V": {"on_each_member's_sign": {"agree": 6, "disagree": 0, "too_close_to_tell": 1}, "on_each_pair's_order": {"agree": 19, "disagree": 0, "too_close_to_tell": 2}, "mean_difference": 0.403, "mean_absolute_difference_as_percent_of_the_mean_size": 51.5, "mean_absolute_difference_in_changes_between_members_as_percent_of_their_mean_size": 16.9}, "B2GP-PLYP-D3(BJ) against ωB97M-V": {"on_each_member's_sign": {"agree": 6, "disagree": 0, "too_close_to_tell": 1}, "on_each_pair's_order": {"agree": 19, "disagree": 0, "too_close_to_tell": 2}, "mean_difference": 0.141, "mean_absolute_difference_as_percent_of_the_mean_size": 18.1, "mean_absolute_difference_in_changes_between_members_as_percent_of_their_mean_size": 10.5}, "CCSD(T) against ωB97M-V": {"on_each_member's_sign": {"agree": 6, "disagree": 0, "too_close_to_tell": 1}, "on_each_pair's_order": {"agree": 19, "disagree": 0, "too_close_to_tell": 2}, "mean_difference": 0.0757, "mean_absolute_difference_as_percent_of_the_mean_size": 9.7, "mean_absolute_difference_in_changes_between_members_as_percent_of_their_mean_size": 5.3}}}, {"quantity": "the threshold at 0 K of dissociative ionisation, in eV", "methods_and_checks": ["A threshold is the least energy that an electron has to bring for the parts at rest, with no barrier or resonance calculated, and a negative one means that the step gives out energy. Single points in PySCF, in a triple-zeta basis with diffuse functions (quadruple zeta for CCSD(T)), on ωB97X-D3(BJ) structures, with a shared spin–orbit shift and, unless the value is vertical, zero-point energy. A member may never have been made. Each ion has the lowest form that any start reached. Other isomers weren't searched for, and may lie lower. The check that follows covers only the members that are marked as within it. On 16 measured thresholds of dissociative ionisation (of halomethanes, three hydrides and three carbonyls), ωB97M-V is off by a mean of 0.25 eV (2.1%), which passes the limit of 3% that was set beforehand, as do its trends."], "members": [{"member": "e⁻ + RuHCl2 → RuHCl⁺ + Cl + 2 e⁻ (X = H)", "ωB97M-V": 12.29, "PBE0-D3(BJ)": 12.32, "r²SCAN-D4": 12.45, "B2GP-PLYP-D3(BJ)": 12.28, "CCSD(T)": 12.31}, {"member": "e⁻ + RuMeCl2 → RuMeCl⁺ + Cl + 2 e⁻ (X = Me)", "ωB97M-V": 11.77, "PBE0-D3(BJ)": 11.78, "r²SCAN-D4": 11.87, "B2GP-PLYP-D3(BJ)": 11.8, "CCSD(T)": 11.83}, {"member": "e⁻ + RuFCl2 → RuFCl⁺ + Cl + 2 e⁻ (X = F)", "note": "In B2GP-PLYP-D3(BJ), RuFCl2 slid away from the electronic state that it started in.", "ωB97M-V": 12.44, "PBE0-D3(BJ)": 12.47, "r²SCAN-D4": 12.6, "B2GP-PLYP-D3(BJ)": 12.38, "CCSD(T)": 12.48}, {"member": "e⁻ + RuCl3 → RuCl2⁺ + Cl + 2 e⁻ (X = Cl)", "ωB97M-V": 12.07, "PBE0-D3(BJ)": 12.09, "r²SCAN-D4": 12.22, "B2GP-PLYP-D3(BJ)": 12.06, "CCSD(T)": 12.11}, {"member": "e⁻ + RuCl2Br → RuClBr⁺ + Cl + 2 e⁻ (X = Br)", "ωB97M-V": 11.97, "PBE0-D3(BJ)": 11.97, "r²SCAN-D4": 12.09, "B2GP-PLYP-D3(BJ)": 11.95, "CCSD(T)": 11.99}, {"member": "e⁻ + RuCl2(NH2) → RuCl(NH2)⁺ + Cl + 2 e⁻ (X = NH2, amido)", "ωB97M-V": 11.6, "PBE0-D3(BJ)": 11.51, "r²SCAN-D4": 11.56, "B2GP-PLYP-D3(BJ)": 11.72, "CCSD(T)": 11.52}, {"member": "e⁻ + RuCl2(OH) → RuCl(OH)⁺ + Cl + 2 e⁻ (X = OH, hydroxo)", "note": "The doublet of RuCl2(OH) lies too close to its quartet to be sure of its spin.", "ωB97M-V": 11.77, "PBE0-D3(BJ)": 11.79, "r²SCAN-D4": 11.92, "B2GP-PLYP-D3(BJ)": 11.72, "CCSD(T)": 11.81}], "agreement": {"margin": 0.05, "all methods": {"on_each_member's_sign": {"agree": 7, "disagree": 0}, "on_each_pair's_order": {"agree": 19, "disagree": 0, "too_close_to_tell": 2}}, "PBE0-D3(BJ) against ωB97M-V": {"on_each_member's_sign": {"agree": 7, "disagree": 0}, "on_each_pair's_order": {"agree": 20, "disagree": 0, "too_close_to_tell": 1}, "mean_difference": 0.00286, "mean_absolute_difference_as_percent_of_the_mean_size": 0.2, "mean_absolute_difference_in_changes_between_members_as_percent_of_their_mean_size": 11.1}, "r²SCAN-D4 against ωB97M-V": {"on_each_member's_sign": {"agree": 7, "disagree": 0}, "on_each_pair's_order": {"agree": 20, "disagree": 0, "too_close_to_tell": 1}, "mean_difference": 0.114, "mean_absolute_difference_as_percent_of_the_mean_size": 1.0, "mean_absolute_difference_in_changes_between_members_as_percent_of_their_mean_size": 19.4}, "B2GP-PLYP-D3(BJ) against ωB97M-V": {"on_each_member's_sign": {"agree": 7, "disagree": 0}, "on_each_pair's_order": {"agree": 19, "disagree": 0, "too_close_to_tell": 2}, "mean_difference": 0.0, "mean_absolute_difference_as_percent_of_the_mean_size": 0.4, "mean_absolute_difference_in_changes_between_members_as_percent_of_their_mean_size": 18.4}, "CCSD(T) against ωB97M-V": {"on_each_member's_sign": {"agree": 7, "disagree": 0}, "on_each_pair's_order": {"agree": 20, "disagree": 0, "too_close_to_tell": 1}, "mean_difference": 0.02, "mean_absolute_difference_as_percent_of_the_mean_size": 0.4, "mean_absolute_difference_in_changes_between_members_as_percent_of_their_mean_size": 12.4}}}, {"quantity": "the threshold at 0 K of dissociative attachment, with the electron on what remains, in eV", "methods_and_checks": ["A threshold is the least energy that an electron has to bring for the parts at rest, with no barrier or resonance calculated, and a negative one means that the step gives out energy. Single points in PySCF, in a triple-zeta basis with diffuse functions (quadruple zeta for CCSD(T)), on ωB97X-D3(BJ) structures, with a shared spin–orbit shift and, unless the value is vertical, zero-point energy. A member may never have been made. Each ion has the lowest form that any start reached. Other isomers weren't searched for, and may lie lower. Thresholds of attachment aren't checked against measurements."], "members": [{"member": "e⁻ + RuHCl2 → RuHCl⁻ + Cl (X = H)", "ωB97M-V": 1.45, "PBE0-D3(BJ)": 1.78, "r²SCAN-D4": 2.0, "B2GP-PLYP-D3(BJ)": 1.55, "CCSD(T)": 1.55}, {"member": "e⁻ + RuMeCl2 → RuMeCl⁻ + Cl (X = Me)", "ωB97M-V": 1.4, "PBE0-D3(BJ)": 1.74, "r²SCAN-D4": 1.96, "B2GP-PLYP-D3(BJ)": 1.49, "CCSD(T)": 1.47}, {"member": "e⁻ + RuFCl2 → RuFCl⁻ + Cl (X = F)", "note": "In B2GP-PLYP-D3(BJ), RuFCl2 slid away from the electronic state that it started in.", "ωB97M-V": -0.02, "PBE0-D3(BJ)": 0.32, "r²SCAN-D4": 0.64, "B2GP-PLYP-D3(BJ)": -0.01, "CCSD(T)": 0.0}, {"member": "e⁻ + RuCl3 → RuCl2⁻ + Cl (X = Cl)", "ωB97M-V": -0.45, "PBE0-D3(BJ)": -0.03, "r²SCAN-D4": 0.32, "B2GP-PLYP-D3(BJ)": -0.26, "CCSD(T)": -0.32}, {"member": "e⁻ + RuCl2Br → RuClBr⁻ + Cl (X = Br)", "ωB97M-V": -0.44, "PBE0-D3(BJ)": -0.01, "r²SCAN-D4": 0.35, "B2GP-PLYP-D3(BJ)": -0.21, "CCSD(T)": -0.29}, {"member": "e⁻ + RuCl2(NH2) → RuCl(NH2)⁻ + Cl (X = NH2, amido)", "ωB97M-V": 1.13, "PBE0-D3(BJ)": 1.41, "r²SCAN-D4": 1.57, "B2GP-PLYP-D3(BJ)": 1.26, "CCSD(T)": 1.11}, {"member": "e⁻ + RuCl2(OH) → RuCl(OH)⁻ + Cl (X = OH, hydroxo)", "note": "The doublet of RuCl2(OH) lies too close to its quartet to be sure of its spin.", "ωB97M-V": 0.47, "PBE0-D3(BJ)": 0.81, "r²SCAN-D4": 1.09, "B2GP-PLYP-D3(BJ)": 0.52, "CCSD(T)": 0.47}], "agreement": {"margin": 0.05, "all methods": {"on_each_member's_sign": {"agree": 4, "disagree": 2, "too_close_to_tell": 1}, "on_each_pair's_order": {"agree": 19, "disagree": 0, "too_close_to_tell": 2}}, "PBE0-D3(BJ) against ωB97M-V": {"on_each_member's_sign": {"agree": 4, "disagree": 0, "too_close_to_tell": 3}, "on_each_pair's_order": {"agree": 19, "disagree": 0, "too_close_to_tell": 2}, "mean_difference": 0.354, "mean_absolute_difference_as_percent_of_the_mean_size": 46.3, "mean_absolute_difference_in_changes_between_members_as_percent_of_their_mean_size": 6.0}, "r²SCAN-D4 against ωB97M-V": {"on_each_member's_sign": {"agree": 4, "disagree": 2, "too_close_to_tell": 1}, "on_each_pair's_order": {"agree": 19, "disagree": 0, "too_close_to_tell": 2}, "mean_difference": 0.627, "mean_absolute_difference_as_percent_of_the_mean_size": 81.9, "mean_absolute_difference_in_changes_between_members_as_percent_of_their_mean_size": 15.1}, "B2GP-PLYP-D3(BJ) against ωB97M-V": {"on_each_member's_sign": {"agree": 6, "disagree": 0, "too_close_to_tell": 1}, "on_each_pair's_order": {"agree": 19, "disagree": 0, "too_close_to_tell": 2}, "mean_difference": 0.114, "mean_absolute_difference_as_percent_of_the_mean_size": 14.9, "mean_absolute_difference_in_changes_between_members_as_percent_of_their_mean_size": 9.3}, "CCSD(T) against ωB97M-V": {"on_each_member's_sign": {"agree": 6, "disagree": 0, "too_close_to_tell": 1}, "on_each_pair's_order": {"agree": 19, "disagree": 0, "too_close_to_tell": 2}, "mean_difference": 0.0643, "mean_absolute_difference_as_percent_of_the_mean_size": 9.1, "mean_absolute_difference_in_changes_between_members_as_percent_of_their_mean_size": 8.1}}}]}